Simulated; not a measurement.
{"formula": "Ca2NiCu", "space_group": "R3m", "property": "orbital make-up of the electronic states", "method": {"name": "r²SCAN+rVV10, with Löwdin's projections of the states", "program": "our DFT code", "known_error": "In our tests on 61 crystals, our DFT code and VASP agreed within 0.05 eV on a centre and 1 point on a share nine times in ten, but another choice of orbitals often changes a share by 10 to 60% of itself, and typically moves a centre by 0.1 eV, or by 0.3 for an early metal's d and 0.7 for a metal's p."}, "notes": ["Our DFT code projects the states on free atoms' orbitals, made orthogonal by Löwdin's method, and our own script averages over energy, so counts and shares are approximate.", "A shell's centre is the mean energy of the middle 80% of its filled states, over all its element's atoms, and its marks are the means around their 10% and 90% points. Its count includes its share of the bonds, so a formally empty shell has one too.", "Energies are from the Fermi level, and states are counted down to −12 eV. A shell may have gaps between its marks, so its centre is a mean and needn't be a level. Weight in a distant band can pull a mark far out, and the centre too.", "Densities of states are of both spins, and are converged to about 5%, except beside narrow peaks and in dips. Those at the Fermi level are averaged over about 0.1 eV, so beside a steep edge they take in its tail.", "The rest of the states lies in shells that aren't named, such as most elements' outer s, or in no orbital, as between the atoms. Most metals' empty p shells aren't projected on, so their neighbours' counts and shares take in part of that weight.", "The empty d shell of Ca is projected on for the shares, and not for the counts.", "The d shell of Ca is wide enough to take in part of the neighbours' states, so its weight at the Fermi level can be too high."], "structure": {"cell": {"a": 4.039, "c": 21.45}, "sites": [["Ca", "3a", 0, 0, 0], ["Ca", "3a", 0, 0, 0.1721], ["Ni", "3a", 0, 0, 0.419], ["Cu", "3a", 0, 0, 0.753]], "relaxed_in": "r²SCAN+rVV10", "starting_structure": "a calculated one from the Alexandria database"}, "values": {"filled_shells": {"Ni 3d": {"electrons_per_atom": 9.1, "centre_eV": -1.48, "lower_mark_eV": -2.9, "upper_mark_eV": -0.8}, "Cu 3d": {"electrons_per_atom": 9.8, "centre_eV": -3.29, "lower_mark_eV": -3.7, "upper_mark_eV": -2.1}}, "states_at_the_fermi_level_per_eV_per_atom": 0.68, "mean_states_per_eV_per_atom_in_ranges_from_the_fermi_level": {"−1.5 to 0 eV": 1.33, "−0.3 to 0 eV": 0.66, "0 to 0.3 eV": 0.57, "0 to 1.5 eV": 0.74}, "shares_at_the_fermi_level_percent": {"Ca 3d": 32, "Ni 3d": 24, "Cu 3d": 5, "the rest": 38}, "states_at_the_fermi_level_per_eV_per_atom_of_its_element": {"Ca 3d": 0.43, "Ni 3d": 0.65, "Cu 3d": 0.15}}, "ground_state": {"method": "r²SCAN+rVV10", "program": "our DFT code", "energy_above_hull_meV_per_atom": 29, "magnetic_order": "none"}, "notes_on_the_results": {"notes": ["Within 1.5 eV of the Fermi level the density of states, per eV and atom and averaged over about 0.1 eV, is highest (3.38) at −1.10 eV. It stays above half of that from −1.28 to −0.98 eV. Within 1.5 eV of the Fermi level it is lowest (0.45) at +0.25 eV."]}, "run_times": {"this_property": ["Our DFT code, r²SCAN+rVV10 single point with density of states, 2 runs (4 atoms, 10×10×10 k-mesh, 19×19×19 k-mesh for the density of states): 28 to 30 s each on 16 vCPUs (AMD EPYC).", "Of these, the runs added for the analysis of the shells (methods run: r²SCAN+rVV10) used 7.5 vCPU-minutes.", "Of these, the runs added for the analysis of the Fermi level (methods run: r²SCAN+rVV10) used 8.0 vCPU-minutes.", "A calculation may also rest on runs that weren't added for it."]}}